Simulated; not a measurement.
{"formula": "Na4AgF5", "space_group": "Immm", "property": "point defect", "of": {"defect": "Ag vacancy"}, "method": {"name": "r²SCAN supercell at one k-point, searched from several starting structures in PBEsol, corrected for its size, and set against HSE06's band edges", "program": "VASP 6.6.1, with our DFT code for the band edges and the permittivity, and pydefect 0.10.1 for the correction", "known_error": "This sort of defect wasn't checked systematically, but donors' levels deeper than 0.1 eV were 0.4 eV from measured ones on average, and anion vacancies' 0.6 eV, and localised holes were up to 0.8 eV too deep; formation energies were 0.5 eV off for Schottky and Frenkel pairs, nearly all in halides, and a like calculation of neutral oxygen vacancies was 0.8 eV off."}, "notes": ["Charges from +1 to −1 were calculated, in a supercell of 60 atoms whose images lie 9.8 Å apart. There, at one mean-value k-point, away from Γ, VASP relaxed seven defect structures with PBEsol, and then, with r²SCAN, the best at each charge that the defect held. A relaxation stops, often at its first step in the second functional, once it is predicted to gain under 4 meV more in the first or 8 meV in the second, and that gain is counted. One that runs out of steps may have up to 50 meV left. The size correction (after Kumagai and Oba) uses a static permittivity of 5.4 to 6.7 by axis.", "The remaining notes are on the crystal's structure and ground state.", "r²SCAN puts Cu's and Ag's filled d levels too high, so such a compound's gap is typically 1 to 2 eV too narrow, and can close."], "caution": "Some of these results are doubtful; see the notes after them.", "values": {"host_band_gap_eV": 3.68, "stable_charges": [0, -1], "further_charges_may_be_stable": true, "transition_levels": [{"charges": "0/-1", "above_valence_band_eV": 1.96, "below_conduction_band_eV": 1.72, "kind": "hole localised at the defect"}], "formation_energy_with_fermi_level_at_valence_band_top_eV": {"0": -0.83, "-1": 1.13}, "formation_energy_with_fermi_level_in_mid_gap_eV": -0.83, "growth_for_these_energies": {"favours_the_defect": "most", "chemical_potentials_from_elements_at_0_K_eV": {"Ag": -0.53}, "in_equilibrium_with": ["the phases into which the crystal would decompose, in its place", "solid NaAgF₂ (structure by analogy)", "solid Na₂AgF₄ from the Materials Project"]}, "opposite_growth": {"chemical_potentials_from_elements_at_0_K_eV": {"Ag": -0.39}, "in_equilibrium_with": ["the phases into which the crystal would decompose, in its place", "solid NaF from the Materials Project", "solid NaAgF₂ (structure by analogy)", "solid NaAg₄F₄ from our own calculations"], "adds_to_formation_energy_eV": 0.14}, "unpaired_electrons": {"0": 1, "-1": 0}, "capture_of_a_carrier": {"charge_before": 0, "captures": "electron", "zero_phonon_line_eV": 1.72, "relaxation_energy_eV": 1.68, "mean_phonon_energy_meV": 46, "huang_rhys_factor": 36.7, "classical_barrier_to_nonradiative_capture_eV": 0.0, "emission_peak_if_radiative_eV": null, "emission_width_at_300_K_eV": null}}, "structure": {"cell": {"a": 3.266, "b": 4.675, "c": 16.746}, "sites": [["Na", "4i", 0, 0, 0.2043], ["Na", "4i", 0, 0, 0.3977], ["Ag", "2a", 0, 0, 0], ["F", "2d", 0.5, 0, 0.5], ["F", "4j", 0.5, 0, 0.1116], ["F", "4j", 0.5, 0, 0.3012]], "relaxed_in": "r²SCAN", "starting_structure": "a calculated one, made by putting other elements into a structure from the Materials Project or the Crystallography Open Database and relaxing it with the learned potential PET-OMat"}, "ground_state": {"method": "r²SCAN", "program": "our DFT code", "energy_above_hull_meV_per_atom": 15, "magnetic_order": "none"}, "notes_on_the_results": {"notes": ["Its formation energy is below zero at every Fermi level, so either the crystal takes up this defect in bulk, or a competing phase that would limit it isn't listed.", "Aligned by the mean electrostatic potential, HSE06's valence-band top lies 1.03 eV below r²SCAN's, and its conduction-band bottom 0.46 eV above r²SCAN's, whose gap is 2.19 eV with the supercell's settings. Unless it is said below, a deep level stays put while those edges move, so its depth changes by that edge's shift.", "At the level (0/−1) the hole is localised on a single Ag (one with 6 F neighbours). Its energy is taken from the orbital that it empties, in the distorted cell with that orbital filled, since r²SCAN would spread it out, and moves with the valence-band top from r²SCAN to HSE06. It isn't known whether the defect can turn positive, since no starting structure put a second hole into the first one's distortion.", "At a charge of −1, its 6 nearest F (at first 2.34 to 2.48 Å away) move about 0.05 Å outwards. At a charge of 0 the defect has the localised hole. 77% of its orbital is on one Ag, with 6% on one F nearby. The Ag's 6 bonds to F, of 2.29 to 2.52 Å, shorten by between 0.03 and 0.31 Å.", "These energies put the crystal 15 meV per atom above its competing phases of other formulas, which is within the functional's error, so it is taken as level with them, which narrows the chemical potentials' range or fixes them.", "At a charge of 0 the defect can capture an electron from the conduction-band bottom, which frees 1.72 eV. The atoms then move, by 3.4 amu^½ Å in mass-weighted distance, and give 1.68 eV to phonons, so the emission peaks at 0.04 eV. Of that relaxation, 0.59 eV is the correction for the cell's size, mostly for the ions' polarisation beyond it. The motion and its forces are only those within the cell. By the forces that set off that motion, the phonons' mean energy is 46 meV, and so the Huang–Rhys factor is 37. That makes the band 0.65 eV wide at half its height in the cold, and 0.78 eV at 300 K. The two states' parabolas cross 0.00 eV up, which is the classical barrier to capture without light. Any error in HSE06's gap passes into these energies. Stiff modes rule the phonons' mean energy, so the Huang–Rhys factor is a lower bound. By these energies so much of what the capture frees goes to phonons that it would hardly give light, so its peak and width are only for information. The electron is taken from its band's edge, though by this method it first traps itself in this crystal, by 0.42 eV, which would lower the zero-phonon line by as much. In our tests in GaN, this method's emission peaks were 0.15 to 0.9 eV too low.", "With the Fermi level at the valence-band top, Na on Ag's site and a distant vacancy of Na together cost 1.3 eV less, so there this vacancy may turn into such a pair. By this method a hole also traps itself in the perfect crystal, by 1.19 eV, so no more than the rest of its depth binds it to the defect.", "F₂ is taken as no richer than at 1000 K and 1 bar, and all else is at 0 K. With the Fermi level less than 2.54 eV below the conduction-band bottom its energy is below zero, so it would form until it had pushed the Fermi level back.", "HSE06 often makes so wide a gap too narrow, by a few tenths of an eV or, in the widest, by over 2 eV, so levels may lie further from one edge or both than is given, and one just inside the true gap may be missed. The edges' error also passes into the formation energies of charged states, and of those with a shallow or localised carrier."]}, "run_times": {"this_property": ["Our DFT code, r²SCAN single point (10 atoms, 80 k-points): 6 s on 4 vCPUs (Intel Xeon).", "Our DFT code, HSE06 single point with band energies (10 atoms, 100 k-points, bands at 1 k-point): 17 s on 16 vCPUs (AMD EPYC).", "Our DFT code, r²SCAN single point with band energies (10 atoms, 200 k-points, bands at 4 k-points): 12 s on 4 vCPUs (Intel Xeon).", "Our DFT code, r²SCAN DFPT Γ-point phonons, permittivity and Born charges with their ground state (10 atoms, 80 k-points, further k-points of its own for the field's response): 33 s on 16 vCPUs (Intel Xeon).", "pydefect, finite-size charge corrections, 13 runs: 2 to 3 s each on 4 vCPUs (AMD EPYC), summing to 33 s.", "Its runs, timed or not, include those on the perfect crystal, and any on an element, but not those behind its hull of competing phases."]}}